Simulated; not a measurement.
{"formula": "Rb4La3SbS8", "space_group": "R-3m", "property": "relaxed structure and formation energy", "method": {"name": "r²SCAN+rVV10", "program": "dft"}, "notes": ["A learned potential took the relaxation's first steps, and DFT finished it. No distortion of lower symmetry was looked for, except any that an order of spins or orbitals brings, so the crystal may be unstable against one.", "The values with spin–orbit coupling rest on a further run, with no atom moved. All the others leave it out.", "The hull is built from a list of measured and predicted phases of these elements, in the same method. Most of those were relaxed by a learned potential and then loosely by DFT, which in a few left the potential's cell as it was.", "A label such as Rb1 counts that element's sites, in the structure's order.", "The formation energy is relative to bcc Rb, double hcp La, rhombohedral Sb and orthorhombic S₈.", "Our list of phases has no other structure of this formula, so none was compared.", "The gap in r²SCAN+rVV10 is typically 20 to 30% too narrow, by our tests."], "caution": "Some of these results are doubtful; see the notes after them.", "values": {"formation_energy_eV_per_atom": -1.836, "energy_above_hull_meV_per_atom": 25, "cohesive_energy_eV_per_atom": 4.55, "band_gap_eV": 2.41, "density_g_per_cm3": 3.99, "volume_Å3_per_atom": 29.56, "magnetic_order": "none", "formation_energy_with_spin_orbit_eV_per_atom": -1.835, "band_gap_with_spin_orbit_eV": 2.4, "dimensions_of_bonding": 3, "is_polar": false, "nearest_neighbours_Å": {"Sb–S": 2.82, "La–S": 2.89, "Rb–S": 3.33}, "neighbours": {"Rb1": "6 S at 3.40 Å [RbS₆ octahedron, angles 80 to 100°]", "Rb2": "6 S at 3.33 Å [RbS₆ octahedron, angles 77 to 103°]", "La": "6 S (2 at 2.89 and 4 at 2.91 Å) [LaS₆ octahedron, angles 83 to 97°]", "Sb": "6 S at 2.82 Å [SbS₆ octahedron, angles 86 to 94°]", "S1": "3 La at 2.89 Å and 3 Rb at 3.33 Å", "S2": "1 Sb at 2.82 Å, 2 La at 2.91 Å and 3 Rb (2 at 3.33 and 1 at 3.40 Å)"}, "lowest_mixture_of_other_formulas": [{"formula": "RbLaS2", "space_group": "R-3m", "share_of_atoms": 0.75, "formation_energy_eV_per_atom": -2.191, "structure_is_from": "the Materials Project"}, {"formula": "RbSbS2", "space_group": "P-1", "share_of_atoms": 0.25, "formation_energy_eV_per_atom": -0.873, "structure_is_from": "the Materials Project"}], "energy_above_that_mixture_meV_per_atom": 25}, "structure": {"cell": {"a": 8.481, "c": 22.777}, "sites": [["Rb", "3a", 0, 0, 0], ["Rb", "9e", 0.5, 0, 0], ["La", "9d", 0.5, 0, 0.5], ["Sb", "3b", 0, 0, 0.5], ["S", "6c", 0, 0, 0.2342], ["S", "18h", 0.162, 0.838, 0.5662]], "relaxed_in": "r²SCAN+rVV10", "before_relaxation": {"source": "a calculated one from the Alexandria database", "space_group": "R-3m", "cell": {"a": 8.551, "c": 23.032}, "sites": [["Rb", "3a", 0, 0, 0], ["Rb", "9e", 0.5, 0, 0], ["La", "9d", 0.5, 0, 0.5], ["Sb", "3b", 0, 0, 0.5], ["S", "6c", 0, 0, 0.2329], ["S", "18h", 0.1626, 0.8374, 0.5653]]}}, "notes_on_the_results": {"notes": ["Through its 6 S, La shares edges with 4 La and 2 Sb. Through its 6 S, Sb shares edges with 6 La. That count leaves out Rb.", "No moments survive from a start with parallel spins.", "Whether the band gap is direct is left open, since the calculated cell is nearly 4 copies of a smaller one, whose bands it folds together."], "on_the_method": {"known_error": "On compounds with a large volume per atom in our tests, it missed measured formation enthalpies by 0.06 eV per atom and volumes by 1.7% on average. Its competing phases and elements may have used any of our builds. Put on one zero, their energies agreed within 0.13 meV per atom in nine of ten, but about one magnetic run in fifty ended in another state."}}, "run_times": {"relaxation_and_ground_state": ["The learned potential PET-MAD, first guess at the structure, which DFT may not use (16 atoms): 14 s on 4 vCPUs (AMD EPYC).", "r²SCAN+rVV10 single point, 2 runs (16 atoms): 12 s (16 k-points) and 21 s (25 k-points, spin-polarised) on 4 vCPUs (Intel Xeon).", "r²SCAN+rVV10 single point (16 atoms, 108 k-points): 4 s on 16 vCPUs (AMD EPYC).", "r²SCAN+rVV10 relaxation (16 atoms, 25 k-points, 5 steps): 6 s on 16 vCPUs (AMD EPYC).", "r²SCAN+rVV10 single point with band energies, 2 runs (16 atoms, 25 k-points): 5 s (bands at 27 k-points) and 9 s (bands at 36 k-points) on 16 vCPUs.", "r²SCAN+rVV10 single point with band energies (16 atoms, 25 k-points, bands at 15 k-points): 24 s on 4 vCPUs (Intel Xeon).", "r²SCAN+rVV10+SOC single point with band energies (16 atoms, 16 k-points, bands at 8 k-points): 20 s on 16 vCPUs (Intel Xeon).", "Together these used 16 vCPU-minutes."]}}